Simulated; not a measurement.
{"formula": "MoTe2", "space_group": "P6_3/mmc", "property": "relaxed structure and formation energy", "method": {"name": "r²SCAN+rVV10", "program": "dft", "known_error": "On layered crystals in our tests, it missed measured formation enthalpies by 0.08 eV per atom and volumes by 1.9% on average. Its competing phases and elements may have used one too. Put on one zero, their energies agreed within 0.13 meV per atom in nine of ten, but about one magnetic run in fifty ended in another state."}, "notes": ["A learned potential took the relaxation's first steps, and DFT finished it. No distortion of lower symmetry was looked for, except any that an order of spins or orbitals brings, so the crystal may be unstable against one.", "The values with spin–orbit coupling rest on a further run, with no atom moved. All the others leave it out.", "The hull is built from a list of measured and predicted phases of these elements, in the same method. Most of those were relaxed by a learned potential and then loosely by DFT, which in a few left the potential's cell as it was.", "In our tests the cohesive energies of 22 transition metals missed by 0.4 eV per atom on average, and a compound carries its elements' errors in proportion.", "The formation energy is relative to bcc Mo and trigonal Te.", "Without spin–orbit coupling, a narrow gap in r²SCAN+rVV10 of a compound of Sb, Te, Hg or Tl can be too wide as well as too narrow."], "values": {"formation_energy_eV_per_atom": -0.306, "energy_above_hull_meV_per_atom": 0, "cohesive_energy_eV_per_atom": 3.98, "band_gap_eV": 0.87, "gap_is_direct": false, "least_direct_gap_eV": 1.08, "density_g_per_cm3": 7.57, "volume_Å3_per_atom": 25.68, "magnetic_order": "none", "formation_energy_with_spin_orbit_eV_per_atom": -0.298, "band_gap_with_spin_orbit_eV": 0.85, "least_direct_gap_with_spin_orbit_eV": 1.01, "dimensions_of_bonding": 2, "is_polar": false, "nearest_neighbours_Å": {"Mo–Te": 2.72}, "neighbours": {"Mo": "6 Te at 2.72 Å [MoTe₆ trigonal prism]", "Te": "3 Mo at 2.72 Å"}, "shortest_distances_of_other_pairs_Å": {"Mo–Mo": 3.54}, "lowest_mixture_of_other_formulas": [{"formula": "MoTe3", "space_group": "P2_1/c", "share_of_atoms": 0.533, "formation_energy_eV_per_atom": -0.172, "structure_is_by_analogy": true}, {"formula": "Mo3Te4", "space_group": "R-3", "share_of_atoms": 0.467, "formation_energy_eV_per_atom": -0.291, "structure_is_from": "the Materials Project"}], "energy_above_that_mixture_meV_per_atom": -79}, "measured": ["Measured at an unlisted temperature: a = 3.518 Å and c = 13.974 Å (Wyckoff, Crystal Structures, volume 1, 1963; COD 9009147). The relaxed volume is 2.9% larger. In the measured cell, the relaxed fractional coordinates put every atom within 0.04 Å of its measured place.", "The measured band gap is 0.88 eV, an indirect gap, at 300 K, by optical transmission spectroscopy, on flakes of a single crystal, taken here to be of the form with space group P6_3/mmc (Gutiérrez Lezama et al., arXiv:1407.1219, 2014).", "The measured least direct gap is about 1.06 eV, as the A exciton's energy, at an unstated temperature, by spectroscopic ellipsometry, on exfoliated multilayer flakes (Munkhbat et al., ACS Photonics, 2022).", "Measurements find no magnetic order, at 15 K, by nuclear magnetic resonance, on a powder (Krieger et al., arXiv:2206.03051, 2022).", "The measured bulk modulus is 39.4 GPa, by x-ray diffraction under pressure, on a powder (Zhao et al., Physical Review B, 2019).", "The measured thermal conductivity of the lattice is 2.5 ± 0.4 W/(m K), along c, at 300 K, by time-domain thermoreflectance, on a bulk crystal (Li et al., 2023).", "The measured thermal conductivity of the lattice is 19 ± 2.9 W/(m K), in the basal plane, at 300 K, by time-domain thermoreflectance, on a bulk crystal (Li et al., 2023).", "The measured highest Raman-active phonon that isn't an LO mode is about 290 cm⁻¹, at room temperature, by Raman scattering, on thick flakes (Froehlicher et al., arXiv:1509.02823, 2015).", "The measured refractive index is 3.3, for light of 1,550 nm polarised along c, by spectroscopic ellipsometry, on exfoliated multilayer flakes (Munkhbat et al., ACS Photonics, 2022).", "The measured refractive index is about 4.84, for light of 1,550 nm polarised in the basal plane, by spectroscopic ellipsometry, on exfoliated multilayer flakes (Munkhbat et al., ACS Photonics, 2022).", "The measured birefringence is about 1.54, negative, for light of 1,550 nm, by spectroscopic ellipsometry, on exfoliated multilayer flakes (Munkhbat et al., ACS Photonics, 2022).", "A measured gap includes the effects of vibrations and of spin–orbit coupling, which usually narrow it, and an optical one is lower again by the exciton's binding. Where the gap is indirect, a value that isn't said to be direct or indirect may be the lowest direct gap.", "Measured: band gap 0.88 eV (2H, 300 K, infrared measurement at ambient conditions).", "Measured: band gap 1.0 eV (2H, bulk, indirect).", "Measured: band gap 0.83 eV (2H hexagonal).", "Measured: cohesive energy 4.05 eV per atom (heats of formation).", "Measured: density 7.7 g/cm³.", "Measured: density 7780 kg/m³.", "Measured: density 7.78 g/cm³ (hexagonal, powder, theoretical density from lattice constants).", "Measured on MoTe2 (P21/m): formation enthalpy -84 kJ/mol (powder, 298.15 K, quoted from O'Hare and Hope).", "Measured on MoTe2 (P21/m): formation enthalpy -84 kJ/mol, or -0.2902 eV/atom (powder, 298.15 K, quoted from O'Hare and Hope).", "Measured: smallest direct gap 1.03 eV (room-temperature photoluminescence).", "Measured: smallest direct gap 1.06 eV (spectroscopic ellipsometry).", "Measured: volume 24.96 Å³/atom (diffraction)."], "structure": {"cell": {"a": 3.542, "c": 14.18}, "sites": [["Mo", "2c", "1/3", "2/3", 0.25], ["Te", "4f", "1/3", "2/3", 0.6234]], "relaxed_in": "r²SCAN+rVV10", "before_relaxation": {"source": "a measured one from the Crystallography Open Database", "space_group": "P6_3/mmc", "cell": {"a": 3.518, "c": 13.974}, "sites": [["Mo", "2c", "1/3", "2/3", 0.25], ["Te", "4f", "1/3", "2/3", 0.621]]}}, "notes_on_the_results": {"notes": ["Through its 6 Te, Mo shares edges with 6 Mo.", "The strongest bonds, judged by their lengths, form layers, and the shortest contact between those is Te–Te at 4.05 Å.", "Another structure of this formula, one built by analogy with a form of MoSe₂, in space group R3m, lies 4 meV per atom above the crystal, which counts as a tie, and has nearly the same volume.", "The relaxed crystal is itself among the listed phases, one from the Materials Project, and the Materials Project or the COD lists a sample in its space group.", "No moments survive from a start with parallel spins.", "The band gap is indirect, from Γ to a point near k = (0.2, 0.2, 0). The least direct gap lies at K. Here k is in the reciprocal axes of the conventional cell."]}, "run_times": {"relaxation_and_ground_state": ["r²SCAN+rVV10 single point, 3 runs (6 atoms): from 2 s (98 k-points) to 8 s (432 k-points) on 4 vCPUs, summing to 16 s.", "r²SCAN+rVV10 relaxation, 3 runs (6 atoms): from 7 s (128 k-points, 3 steps) to 9 s (98 k-points, 7 steps) on 4 vCPUs, summing to 23 s.", "r²SCAN+rVV10 single point with band energies, 2 runs (6 atoms, 243 k-points): 5 s (bands at 14 k-points) and 13 s (bands at 91 k-points) on 4 vCPUs (Intel Xeon 6975P-C).", "r²SCAN+rVV10+SOC single point with band energies (6 atoms, 98 k-points, bands at 8 k-points): 23 s on 4 vCPUs (Intel Xeon Platinum 8488C).", "Together these used 5.3 vCPU-minutes."]}}